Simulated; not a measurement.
{"formula": "HfZrAg2Ge4", "space_group": "P4mm", "property": "orbital make-up of the electronic states", "method": {"name": "r²SCAN, with Löwdin's projections of the states", "program": "our DFT code", "known_error": "In our tests on 61 crystals, our DFT code and VASP agreed within 0.05 eV on a centre and 1 point on a share nine times in ten, but another choice of orbitals often changes a share by 10 to 60% of itself, and typically moves a centre by 0.1 eV, or by 0.3 for an early metal's d and 0.7 for a metal's p."}, "notes": ["Our DFT code projects the states on free atoms' orbitals, made orthogonal by Löwdin's method, and our own script averages over energy, so counts and shares are approximate.", "A shell's centre is the mean energy of the middle 80% of its filled states, over all its element's atoms, and its marks are the means around their 10% and 90% points. Its count includes its share of the bonds, so a formally empty shell has one too.", "Energies are from the Fermi level, and states are counted down to −12 eV, or −17 for Hf 5d, Zr 4d, Ge 4s and Ge 4p. A shell may have gaps between its marks, so its centre is a mean and needn't be a level. Weight in a distant band can pull a mark far out, and the centre too.", "Densities of states are of both spins, and are converged to about 5%, except beside narrow peaks and in dips. Those at the Fermi level are averaged over about 0.1 eV, so beside a steep edge they take in its tail.", "The rest of the states lies in shells that aren't named, such as most elements' outer s, or in no orbital, as between the atoms. Most metals' empty p shells aren't projected on, so their neighbours' counts and shares take in part of that weight.", "These states are calculated without spin–orbit coupling, which would split Hf 5d."], "structure": {"cell": {"a": 3.853, "c": 9.641}, "sites": [["Hf", "1a", 0, 0, 0], ["Zr", "1b", 0.5, 0.5, 0.4472], ["Ag", "2c", 0.5, 0, 0.7254], ["Ge", "1a", 0, 0, 0.5213], ["Ge", "1b", 0.5, 0.5, 0.9296], ["Ge", "2c", 0.5, 0, 0.2223]], "relaxed_in": "r²SCAN", "starting_structure": "a calculated one from the Open Quantum Materials Database"}, "values": {"filled_shells": {"Hf 5d": {"electrons_per_atom": 3.2, "centre_eV": -2.44, "lower_mark_eV": -7.6, "upper_mark_eV": -0.4}, "Zr 4d": {"electrons_per_atom": 3.2, "centre_eV": -2.14, "lower_mark_eV": -6.9, "upper_mark_eV": -0.3}, "Ag 4d": {"electrons_per_atom": 9.8, "centre_eV": -5.11, "lower_mark_eV": -6.3, "upper_mark_eV": -3.5}, "Ge 4s": {"electrons_per_atom": 1.4, "centre_eV": -8.47, "lower_mark_eV": -10.9, "upper_mark_eV": -3.6}, "Ge 4p": {"electrons_per_atom": 2.8, "centre_eV": -3.0, "lower_mark_eV": -7.3, "upper_mark_eV": -0.7}}, "states_at_the_fermi_level_per_eV_per_atom": 0.37, "mean_states_per_eV_per_atom_in_ranges_from_the_fermi_level": {"−1.5 to 0 eV": 0.53, "−0.3 to 0 eV": 0.51, "0 to 0.3 eV": 0.26, "0 to 1.5 eV": 0.25}, "shares_at_the_fermi_level_percent": {"Ge 4p": 37, "Zr 4d": 24, "Hf 5d": 22, "Ag 4d": 5, "Ge 4s": 3, "the rest": 9}, "states_at_the_fermi_level_per_eV_per_atom_of_its_element": {"Hf 5d": 0.67, "Zr 4d": 0.73, "Ag 4d": 0.069, "Ge 4s": 0.02, "Ge 4p": 0.27}}, "ground_state": {"method": "r²SCAN", "program": "our DFT code", "energy_above_hull_meV_per_atom": 79, "magnetic_order": "none"}, "notes_on_the_results": {"notes": ["Within 1.5 eV of the Fermi level the density of states, per eV and atom and averaged over about 0.1 eV, is highest (0.73) at the lower end of that range. Within 1.5 eV of the Fermi level it is lowest (0.18) at +1.10 eV."]}, "run_times": {"this_property": ["Our DFT code, r²SCAN single point with density of states (8 atoms, 324 k-points, 2,023-point k-mesh for the density of states): 34 s on 16 vCPUs (Intel Xeon)."]}}